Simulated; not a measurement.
{"formula": "ZrTiFe4", "space_group": "P-3m1", "property": "plasma frequency and Fermi velocity", "method": {"name": "r²SCAN", "program": "The DFT code and BoltzTraP2 26.3.1", "known_error": "In our tests on 28 metals, its plasma frequencies missed the measured ones by 13% in the median and were mostly too high, most of all in the magnets Fe and FeSn, at 1.7 and 2.6 times the measured."}, "notes": ["BoltzTraP2 interpolated the bands from 147 irreducible k-points. The sums over the Fermi surface are at 300 K, without spin–orbit coupling. The plasma frequency is Drude's, unscreened. All electrons are taken to have one mean free path λ, which isn't calculated. Correlations that make electrons heavier are left out.", "These are the figures of the magnetic order that is given, and can change much with that order.", "The remaining notes are on the crystal's structure and ground state.", "r²SCAN puts the magnetic metals Cr, Fe and Co too low in energy beside many of their compounds, so one that has been made can seem unstable, most of all where that element is among its competing phases.", "r²SCAN can give a metal moments that are too large, or that the real one lacks, and can choose the wrong order."], "structure": {"cell": {"a": 4.944, "c": 8.023}, "sites": [["Zr", "2d", "1/3", "2/3", 0.0679], ["Ti", "2d", "1/3", "2/3", 0.4464], ["Fe", "1a", 0, 0, 0], ["Fe", "1b", 0, 0, 0.5], ["Fe", "6i", 0.1681, 0.8319, 0.7439]], "relaxed_in": "r²SCAN", "starting_structure": "a calculated one from the Materials Project"}, "values": {"plasma_frequency_eV": 2.99, "rms_fermi_velocity_1e5_m_per_s": 2.98, "resistivity_times_mean_free_path_1e-16_ohm_m2": 17.6, "lowest_plasma_frequency_eV": 2.73, "highest_plasma_frequency_eV": 3.47, "resistivity_times_mean_free_path_along_best_axis_1e-16_ohm_m2": 12.7, "resistivity_times_mean_free_path_along_worst_axis_1e-16_ohm_m2": 21.7, "spin_polarisation_of_current_percent": 22}, "ground_state": {"method": "r²SCAN", "program": "dft", "energy_above_hull_meV_per_atom": 12, "magnetic_order": "ferrimagnetic"}, "notes_on_the_results": {"notes": ["The plasma frequency is 2.73 eV in the ab plane and 3.47 along c, with a root mean square of 2.99.", "The resistivity times λ is 21.7 × 10⁻¹⁶ Ω m² in the ab plane and 12.7 along c, with a harmonic mean of 17.6.", "The mean plasma frequency is 2.34 eV for the majority spin and 1.87 eV for the minority spin, which add in squares. In these sums the two spins have 0.26 and 0.28 states per eV and atom, with root-mean-square velocities of 3.35 and 2.58 × 10⁵ m/s. With one relaxation time, the current's spin polarisation is 22%, in favour of the majority spin.", "The remaining notes are on the crystal's structure and ground state.", "Another structure of this formula, one built by analogy with a form of HfZrFe₄, in space group F-43m, lies 12 meV per atom below the crystal."]}, "run_times": {"this_property": ["r²SCAN single point with band energies, 3 runs (12 atoms, 600 k-points, spin-polarised): from 22 s (bands at 320 k-points) to 56 s (bands at 147 k-points) on 16 vCPUs, summing to 1.7 min.", "BoltzTraP2, band interpolation and Boltzmann transport, 2 runs (12 atoms): 7 s (15 bands, 54 irreducible k-points) and 7 s (16 bands, 147 irreducible k-points) on 4 vCPUs (AMD EPYC).", "Together these used 28 vCPU-minutes."]}}